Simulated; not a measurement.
{"formula": "SnO", "space_group": "Pbcm", "property": "Seebeck coefficient against doping and temperature", "of": {"carriers": "holes"}, "method": {"name": "Boltzmann equation at a constant relaxation time, on HSE06's bands with spin–orbit coupling, as our own script fitted them to its levels and r²SCAN's", "program": "The DFT code and BoltzTraP2 26.3.1", "known_error": "In our only tests with gaps over 1 eV in r²SCAN, on three oxides and TiCoSb, whose gaps reach 2.2 eV, it fell short of all 14 measured coefficients, typically by a third."}, "notes": ["BoltzTraP2 interpolated the bands from 526 k-points that symmetry leaves distinct, and misses further points near the edges by about 1 meV.", "Each mass is that of one parabolic band with as many holes and the same conductivity or Seebeck coefficient.", "The values without an axis are for grains of all orientations side by side.", "While one sign of carrier conducts, the coefficient depends on how the relaxation time changes with energy, and not on its length. The second set of values has scattering in proportion to the density of states, which in doped crystals missed measurements by more, nearly always falling short, and sometimes had the wrong sign.", "Doping only moves the Fermi level in the static crystal's bands, which is crude at 10²¹ per cm³. Phonon drag and polarons are left out, and whether the crystal can be so doped or so heated isn't calculated.", "The remaining notes are on the crystal's structure and ground state.", "The gap in r²SCAN+rVV10 is typically 20 to 30% too narrow, by our tests."], "caution": "Some of these results are doubtful; see the notes after them.", "structure": {"cell": {"a": 5.86, "b": 5.486, "c": 4.41}, "sites": [["Sn", "4d", 0.2262, 0.0174, 0.25], ["O", "4d", 0.1175, 0.3929, 0.25]], "relaxed_in": "r²SCAN+rVV10", "starting_structure": "a calculated one from the Open Quantum Materials Database"}, "values": {"net_doping_per_cm3": [1e+18, 1e+19, 1e+20, 1e+21], "seebeck_coefficient_microvolt_per_K": {"300 K": [681, 483, 286, 107], "600 K": [754, 556, 358, 165], "900 K": [793, 595, 397, 201]}, "seebeck_coefficient_with_scattering_by_density_of_states_microvolt_per_K": {"300 K": [641, 443, 250, 89], "600 K": [728, 529, 332, 148], "900 K": [773, 574, 377, 185]}, "seebeck_coefficient_by_axis_microvolt_per_K": {"a": {"300 K": [713, 515, 317, 129], "600 K": [786, 587, 389, 191], "900 K": [821, 622, 424, 224]}, "b": {"300 K": [646, 448, 252, 83], "600 K": [722, 524, 326, 139], "900 K": [765, 567, 369, 177]}, "c": {"300 K": [686, 488, 290, 105], "600 K": [752, 553, 355, 159], "900 K": [787, 589, 390, 193]}}, "conductivity_over_relaxation_time_1e18_per_ohm_m_s": {"300 K": [0.018, 0.18, 1.9, 19], "600 K": [0.019, 0.19, 1.9, 19], "900 K": [0.018, 0.18, 1.8, 18]}, "conductivity_over_relaxation_time_by_axis_1e18_per_ohm_m_s": {"a": {"300 K": [0.011, 0.11, 1.2, 15], "600 K": [0.015, 0.15, 1.5, 17], "900 K": [0.017, 0.17, 1.7, 18]}, "b": {"300 K": [0.015, 0.15, 1.4, 11], "600 K": [0.011, 0.11, 1.1, 9.7], "900 K": [0.0097, 0.097, 0.96, 8.7]}, "c": {"300 K": [0.029, 0.29, 3.0, 31], "600 K": [0.03, 0.3, 3.0, 30], "900 K": [0.029, 0.29, 2.9, 28]}}, "fermi_level_below_the_valence_band_top_eV": {"300 K": [-0.14, -0.08, -0.02, 0.08], "600 K": [-0.33, -0.21, -0.09, 0.06], "900 K": [-0.54, -0.36, -0.18, 0.03]}, "conductivity_mass_in_electron_masses": {"300 K": [1.5, 1.5, 1.5, 1.5], "600 K": [1.5, 1.5, 1.5, 1.5], "900 K": [1.5, 1.5, 1.5, 1.5]}, "seebeck_mass_in_electron_masses": {"300 K": [4.3, 4.3, 4.2, 3.9], "600 K": [3.8, 3.8, 3.8, 3.5], "900 K": [3.4, 3.4, 3.4, 3.2]}, "highest_power_factor_over_relaxation_time_1e10_W_per_m_K2_s": {"300 K": 23, "600 K": 51, "900 K": 74}, "doping_at_that_power_factor_per_cm3": {"300 K": 6e+20, "600 K": 1e+21, "900 K": 1e+21}, "seebeck_coefficient_at_that_power_factor_microvolt_per_K": {"300 K": 147, "600 K": 165, "900 K": 201}, "gap_of_these_bands_eV": 2.3}, "ground_state": {"method": "r²SCAN+rVV10", "program": "dft", "energy_above_hull_meV_per_atom": 90, "magnetic_order": "none"}, "notes_on_the_results": {"notes": ["The bands are r²SCAN's, corrected by a fit to HSE06's own levels at 52 k-points. Near the edges the fit misses a point that is left out of it by about 4 meV, on average.", "The bands have a gap of 2.30 eV, against a gap of 1.92 eV in r²SCAN with spin–orbit coupling.", "Within 0.3 eV of their top, the valence bands have maxima at a point near k = (0.08, 0.29, 0) (2 valleys). Here k is in the reciprocal axes of the conventional cell. Valleys with a barrier of under 15 meV between them count as one.", "The highest power factor is sought among the dopings of 10¹⁷ to 10²¹ per cm³ that give the coefficient the carriers' own sign, and leave the Fermi level within 0.5 eV of the gap. At 600 and 900 K it is still rising at one of those limits.", "The remaining notes are on the crystal's structure and ground state.", "Another structure of this formula, a measured one (COD 1100021) in space group P4/nmm, lies 51 meV per atom below the crystal."]}, "run_times": {"this_property": ["r²SCAN single point, 2 runs (8 atoms): 6 s (72 k-points) and 10 s (280 k-points) on 4 vCPUs (AMD EPYC).", "r²SCAN single point with band energies, 3 runs (8 atoms, 72 k-points): from 6 s (bands at 10 k-points) to 10 s (bands at 104 k-points) on 4 vCPUs (AMD EPYC), summing to 25 s.", "r²SCAN+SOC single point with band energies, 5 runs (8 atoms, 72 k-points): from 10 s (bands at 60 k-points) to 29 s (bands at 129 k-points) on 16 vCPUs (Intel Xeon), summing to 1.7 min.", "r²SCAN+SOC single point with band energies, 4 runs (8 atoms, 72 k-points): from 18 s (bands at 6 k-points) to 21 s (bands at 4 k-points) on 4 vCPUs (Intel Xeon), summing to 78 s.", "Gaussian-process model of a hybrid's correction to the bands, 3 runs: 1 s each on 4 vCPUs (AMD EPYC), summing to 3 s.", "HSE06+SOC single point with band energies, 2 runs (8 atoms, 36 k-points, light settings): 31 s (bands at 18 k-points) and 53 s (bands at 22 k-points) on 16 vCPUs (Intel Xeon).", "BoltzTraP2, band interpolation and Boltzmann transport (8 atoms, 7 bands, 526 irreducible k-points): 17 s on 4 vCPUs (AMD EPYC).", "BoltzTraP2, band interpolation and search for valleys (8 atoms, 7 bands, 526 irreducible k-points): 19 s on 4 vCPUs (AMD EPYC).", "Together these used 60 vCPU-minutes."]}}